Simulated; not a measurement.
{"formula": "Ca5MgSe6", "space_group": "C2/m", "property": "Seebeck coefficient against doping and temperature", "of": {"carriers": "electrons"}, "method": {"name": "Boltzmann equation at a constant relaxation time, on HSE06's bands with spin–orbit coupling, as our own script fitted them to its levels and r²SCAN's", "program": "The DFT code and BoltzTraP2 26.3.1", "known_error": "In our only tests with gaps over 1 eV in r²SCAN, on three oxides and TiCoSb, whose gaps reach 2.2 eV, it fell short of all 14 measured coefficients, typically by a third."}, "notes": ["BoltzTraP2 interpolated the bands from 424 k-points that symmetry leaves distinct, and misses further points near the edges by about 1 meV.", "Each mass is that of one parabolic band with as many electrons and the same conductivity or Seebeck coefficient.", "The values without an axis are for grains of all orientations side by side. In so low a symmetry the axes are the conductivity's principal ones, which are found anew at each doping and temperature.", "While one sign of carrier conducts, the coefficient depends on how the relaxation time changes with energy, and not on its length. The second set of values has scattering in proportion to the density of states, which in doped crystals missed measurements by more, nearly always falling short, and sometimes had the wrong sign.", "The highest power factor is sought among the dopings of 10¹⁷ to 10²¹ per cm³ that give the coefficient the carriers' own sign, and leave the Fermi level within 0.5 eV of the gap.", "Doping only moves the Fermi level in the static crystal's bands, which is crude at 10²¹ per cm³. Phonon drag and polarons are left out, and whether the crystal can be so doped or so heated isn't calculated.", "The remaining notes are on the crystal's structure and ground state.", "The gap in r²SCAN+rVV10 is typically 20 to 30% too narrow, by our tests."], "structure": {"cell": {"a": 7.151, "b": 12.388, "c": 7.148, "beta": 109.49}, "sites": [["Ca", "2a", 0, 0, 0], ["Ca", "4g", 0, 0.3319, 0], ["Ca", "4h", 0, 0.1663, 0.5], ["Mg", "2d", 0, 0.5, 0.5], ["Se", "4i", 0.2591, 0, 0.7428], ["Se", "8j", 0.2426, 0.3386, 0.7437]], "relaxed_in": "r²SCAN+rVV10", "starting_structure": "a calculated one from the Alexandria database"}, "values": {"net_doping_per_cm3": [1e+18, 1e+19, 1e+20, 1e+21], "seebeck_coefficient_microvolt_per_K": {"300 K": [-489, -293, -120, -27], "600 K": [-579, -382, -193, -53], "900 K": [-631, -433, -240, -78]}, "seebeck_coefficient_with_scattering_by_density_of_states_microvolt_per_K": {"300 K": [-437, -245, -86, -12], "600 K": [-530, -334, -151, -26], "900 K": [-582, -384, -194, -42]}, "seebeck_coefficient_by_axis_microvolt_per_K": {"best conducting": {"300 K": [-485, -290, -119, -26], "600 K": [-578, -381, -193, -59], "900 K": [-629, -431, -238, -86]}, "second": {"300 K": [-491, -295, -121, -30], "600 K": [-580, -383, -194, -49], "900 K": [-634, -436, -243, -72]}, "third": {"300 K": [-490, -295, -120, -26], "600 K": [-580, -382, -193, -52], "900 K": [-630, -432, -239, -77]}}, "conductivity_over_relaxation_time_1e18_per_ohm_m_s": {"300 K": [0.073, 0.73, 7.1, 63], "600 K": [0.071, 0.7, 7.0, 62], "900 K": [0.068, 0.68, 6.7, 59]}, "conductivity_over_relaxation_time_by_axis_1e18_per_ohm_m_s": {"best conducting": {"300 K": [0.077, 0.76, 7.3, 66], "600 K": [0.073, 0.73, 7.1, 64], "900 K": [0.07, 0.7, 6.9, 63]}, "second": {"300 K": [0.071, 0.71, 7.1, 64], "600 K": [0.07, 0.7, 6.9, 62], "900 K": [0.068, 0.68, 6.8, 59]}, "third": {"300 K": [0.07, 0.7, 7.0, 60], "600 K": [0.069, 0.69, 6.8, 59], "900 K": [0.067, 0.67, 6.6, 57]}}, "fermi_level_above_the_conduction_band_bottom_eV": {"300 K": [-0.08, -0.02, 0.07, 0.35], "600 K": [-0.22, -0.1, 0.04, 0.35], "900 K": [-0.38, -0.2, 0.0, 0.33]}, "conductivity_mass_in_electron_masses": {"300 K": [0.39, 0.39, 0.4, 0.45], "600 K": [0.4, 0.4, 0.41, 0.46], "900 K": [0.41, 0.41, 0.42, 0.47]}, "seebeck_mass_in_electron_masses": {"300 K": [0.96, 0.96, 0.97, 0.91], "600 K": [0.97, 0.97, 0.98, 0.9], "900 K": [0.97, 0.97, 0.97, 0.91]}, "highest_power_factor_over_relaxation_time_1e10_W_per_m_K2_s": {"300 K": 10, "600 K": 28, "900 K": 48}, "doping_at_that_power_factor_per_cm3": {"300 K": 8e+19, "600 K": 2e+20, "900 K": 3e+20}, "seebeck_coefficient_at_that_power_factor_microvolt_per_K": {"300 K": -135, "600 K": -138, "900 K": -149}, "gap_of_these_bands_eV": 2.94}, "ground_state": {"method": "r²SCAN+rVV10", "program": "dft", "energy_above_hull_meV_per_atom": 19, "magnetic_order": "none"}, "notes_on_the_results": {"notes": ["The bands are r²SCAN's, corrected by a fit to HSE06's own levels at 38 k-points. Near the edges the fit misses a point that is left out of it by about 3 meV, on average.", "The bands have a gap of 2.94 eV, against a gap of 2.47 eV in r²SCAN with spin–orbit coupling.", "Within 0.3 eV of their bottom, the conduction bands have minima at the zone-boundary point k = (0.5, 0.5, −0.5) (2 valleys) and at the zone-boundary point k = (0, 1, 0) (one valley, 0.01 eV higher). Here k is in the reciprocal axes of the conventional cell. Valleys with a barrier of under 15 meV between them count as one."]}, "run_times": {"this_property": ["r²SCAN single point, 2 runs (12 atoms): 14 s (36 k-points) and 27 s (135 k-points) on 4 vCPUs (AMD EPYC).", "r²SCAN single point with band energies (12 atoms, 36 k-points, bands at 79 k-points): 9 s on 16 vCPUs (AMD EPYC).", "r²SCAN single point with band energies, 2 runs (12 atoms, 36 k-points): 18 s (bands at 8 k-points) and 19 s (bands at 33 k-points) on 4 vCPUs.", "r²SCAN+SOC single point with band energies, 7 runs (12 atoms, 36 k-points): from 12 s (bands at 8 k-points) to 53 s (bands at 98 k-points) on 16 vCPUs, summing to 4.4 min.", "Gaussian-process model of a hybrid's correction to the bands, 3 runs: 1 to 2 s each on 4 vCPUs (AMD EPYC), summing to 4 s.", "HSE06+SOC single point with band energies, 3 runs (12 atoms, 18 k-points, light settings): from 48 s to 80 s (both of those: bands at 9 k-points) on 32 vCPUs, summing to 3.3 min.", "BoltzTraP2, band interpolation and Boltzmann transport (12 atoms, 9 bands, 424 irreducible k-points): 6 s on 4 vCPUs (AMD EPYC).", "BoltzTraP2, band interpolation and search for valleys (12 atoms, 9 bands, 424 irreducible k-points): 4 s on 4 vCPUs (AMD EPYC).", "Together these used 3.1 vCPU-hours."]}}